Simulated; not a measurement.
{"formula": "BaCoO2Br", "space_group": "Cmcm", "property": "magnetocrystalline anisotropy and orbital moments", "method": {"name": "r²SCAN with spin–orbit coupling, in the projected form, by second variation", "program": "dft", "known_error": "Our tests hardly cover such a crystal, and so don't give its error. r²SCAN has no unique form for spins that can tilt. On 60 random magnets with small cells, in the DFT code but with older PAW data and coarser k-meshes, the spin–orbit part in its multicollinear form, which we trust less, differed from the projected form's by a median of 21%, and had the other sign for 6. In the projected form, second variation came within 10% of self-consistent runs for 56 of the 58 of those that had both."}, "notes": ["Spin–orbit coupling is added to the collinear state by second variation. In r²SCAN the spin moments within atomic spheres are Co ±1.62 μB. This calculation leaves out the U, so its moments and gap differ from the ground state's. Without spin–orbit coupling, and on a rough k-mesh, the gap is about 1.4 eV.", "The anisotropy is for 0 K, and includes the dipolar energy. We haven't tested the orbital moments against measurements.", "The remaining notes are on the crystal's structure and ground state.", "In our tests on oxides, the gap in r²SCAN with a U missed measured ones by 0.5 eV on average, and was about as often too wide as too narrow.", "r²SCAN+U can choose the wrong magnetic order, or give one to a crystal that really has none."], "caution": "Some of these results are doubtful; see the notes after them.", "values": {"anisotropy_constant_MJ_per_m3": 0.031, "anisotropy_energy_meV_per_magnetic_atom": 0.022, "hard_axis": "b", "direction_is_clear_of_the_known_error": false, "orbital_moments_μB": {"spins along c": {"Co": 0.092}, "spins along a": {"Co": 0.09}}}, "structure": {"cell": {"a": 5.84, "b": 13.941, "c": 5.414}, "sites": [["Ba", "4c", 0, 0.1199, 0.25], ["Co", "4c", 0, 0.492, 0.25], ["O", "8e", 0.2889, 0, 0], ["Br", "4c", 0, 0.7436, 0.25]], "relaxed_in": "r²SCAN+U (U = 2.3 eV on Co)", "starting_structure": "a calculated one from the Alexandria database"}, "ground_state": {"method": "r²SCAN+U", "program": "dft", "energy_above_hull_meV_per_atom": 15, "magnetic_order": "antiferromagnetic"}, "notes_on_the_results": {"notes": ["In the calculated order, spins are opposed in all of the Co–Co pairs at 2.72 Å. The real crystal's pattern can be another.", "These values may be far off, even in sign, since it is an insulator whose Co has 4 of one spin's d orbitals, and 2 of the other's, over 80% full.", "The easiest direction comes out as c. Spins along a cost 0.022 meV per magnetic atom more, and along b, the hardest, 1.134. The barrier between the first two is K = 0.031 MJ/m³. K is less than semilocal functionals usually miss by in an insulator, so which direction is easier isn't settled.", "In meV per magnetic atom, the energy along a less that along c is made of +0.043 from spin–orbit coupling in second variation and −0.021 from the dipolar fields between the atoms (without a sample's shape). Half the change in each element's spin–orbit energy is Ba −0.001, Co +0.042, O +0.006, Br −0.003. That splits what two elements cause together equally between them, and would add up to the first part if second order were exact.", "Orbital moments are means over a site's atoms, projected on orthogonalised (Löwdin) atomic orbitals, in second variation, and positive where parallel to the atom's spin.", "The dipolar part is summed over the spin density of the run without spin–orbit coupling. It leaves out each atom's field on itself, taking an atom to be all the points that lie nearest to it.", "In its projected form, r²SCAN sees the spin density only along the direction that is being tested, so a tilt of the spins away from that direction has no exchange field.", "The finest k-mesh has 384 points, with a smearing of 0.05 eV. The directions are compared by their free energies at that smearing. The PAW data and the cutoff, of 594 eV, are the defaults of the DFT code."]}, "run_times": {"this_property": ["r²SCAN single point (10 atoms, 48 k-points, spin-polarised): 43 s on 4 vCPUs (Intel Xeon).", "NumPy and SciPy, dipolar sum over the spin density: 14 s on 4 vCPUs (Intel Xeon).", "r²SCAN single point with force-theorem magnetic anisotropy, continued from the converged state, 2 runs (10 atoms, 48 k-points, spin-polarised): 1.8 min and 5.0 min (384-point k-mesh for the non-self-consistent bands) on 4 vCPUs (Intel Xeon).", "Together these used 31 vCPU-minutes."]}}